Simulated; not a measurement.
{"formula": "MnSbSe2I", "space_group": "C2/m", "property": "altermagnetism and spin splitting", "method": {"name": "r²SCAN+rVV10", "program": "dft", "known_error": "Its classing of a given order agreed with a second analysis for all 137 antiferromagnets in our tests, so it is as sure as the calculated order and structure."}, "notes": ["These values belong to the calculated collinear order, which may well not be the real one, and another order would have others.", "The values leave out spin–orbit coupling.", "The remaining notes are on the crystal's structure and ground state.", "Without a U, the gap in r²SCAN+rVV10 of a compound with moments on an open d shell can be several times too narrow.", "With spin–orbit coupling a gap in r²SCAN+rVV10 is usually too narrow, so it needn't be nearer the real one than the gap without.", "r²SCAN+rVV10 can choose the wrong magnetic order, or give one to a crystal that really has none."], "caution": "The crystal's structure or ground state is in some doubt; see the notes after the results.", "structure": {"cell": {"a": 13.299, "b": 4.03, "c": 10.064, "beta": 91.69}, "sites": [["Mn", "2a", 0, 0, 0], ["Mn", "2c", 0, 0, 0.5], ["Sb", "4i", 0.2938, 0, 0.1849], ["Se", "4i", 0.072, 0, 0.7581], ["Se", "4i", 0.3626, 0, 0.9445], ["I", "4i", 0.3642, 0, 0.5745]], "relaxed_in": "r²SCAN+rVV10", "starting_structure": "a measured one from the Crystallography Open Database"}, "values": {"is_altermagnet": false, "largest_spin_moment_within_a_sphere_μB": 4.42}, "ground_state": {"method": "r²SCAN+rVV10", "program": "dft", "energy_above_hull_meV_per_atom": 0, "magnetic_order": "antiferromagnetic"}, "notes_on_the_results": {"notes": ["In the calculated order, spins are opposed in all of the Mn1–Mn1 pairs at 4.03 Å and in all of the Mn2–Mn2 pairs at 4.03 Å. An element's sites are numbered as they come in the structure. The real crystal's pattern can be another.", "It isn't an altermagnet, since a translation takes one spin's atoms to the other's, which makes the two spins' bands the same at every k-point. None of the orders that were searched is one.", "The remaining notes are on the crystal's structure and ground state.", "The ground state's band edges weren't searched for again with spin–orbit coupling, so its gap with that may be too wide."]}}